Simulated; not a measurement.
{"property": "formation energy and charge levels of a defect in a 2D semiconductor or insulator", "host": "monolayer MoS₂ (2H) under 2% biaxial tension", "formula": "MoS2", "defect": "an adatom of O", "symbol": "O_ad", "series": ["Adatoms on monolayer MoS₂ under 2% biaxial tension, with what is put in changing", "O_ad in monolayer MoS₂, with the biaxial strain changing"], "method": "Plane-wave PAW DFT in our DFT code, on a free-standing monolayer that repeats only in its plane, with no symmetry and no vibrations. r²SCAN+rVV10 made 89 rough relaxations in a cell of 48 sites at one k-point, from different sites, remade bonds, random moves and net spins, and from the lowest neutral shapes among 120 relaxations in the learned potential PET-MAD and in another. r²SCAN+rVV10 relaxed the lowest few at each charge in the main cell of 108 sites at Γ, and HSE06, which has no dispersion here, relaxed the lowest few of those, and each charge's shape at the next. r²SCAN+rVV10 also tried HSE06's lowest. rev-vdW-DF2 relaxed only r²SCAN+rVV10's lowest, or failing that HSE06's. Each of these three functionals has its own lattice, which is strained and held. Forces were brought under 0.025 eV/Å. The charges from −2 to +2 were tried. The screened hybrid is a single point on HSE06's structure. It is r²SCAN with a share of exact exchange that follows the sheet's calculated screening, from 6% at short range to 100% at long range. Spin–orbit coupling is only in the values that name it, which are single points with any moment along the normal. Each listed charge's lowest state in the main cell was tested by our DFT code's search for lower electronic states. A charged cell is corrected to a lone defect by our own form of the dielectric-slab correction (after Komsa and others, Phys. Rev. X 4, 031044), with r²SCAN+rVV10's static polarisabilities and the far atoms' potentials.", "lab_check_and_known_error": "This kind missed its lab check for levels, sites and ionisation energies, and passed it for the type of doping. The levels were measured by tunnelling in Mo and W dichalcogenides on substrates, while these sheets are free, and are themselves uncertain by 0.1 to 0.35 eV. With spin–orbit shifts added, HSE06's one-electron levels missed 21 measured depths by 0.30 eV on average (14% of the gap, against a mark of 10%), mostly by being shallower, and ordered 87% of clearly different pairs rightly. Its charge transition levels missed 12 by 0.29 eV (15%), the screened hybrid's by 0.27 (14%), and both ordered only 55% rightly. HSE06 had the measured type of doping in 24 of 26 cases, and the site, shape or spin in 10 of 14, some of them measured on thicker crystals, and two hosts' ionisation energies missed by 3% on average. Before doubtful measurements were set aside those were 25 of 29, 10 of 15 and, for three hosts, 6%. No formation energy was checked against a measurement. In r²SCAN+rVV10, and mostly in Mo and W dichalcogenides, a cell about twice as large moved formation energies and levels by 0.02 eV on average (under 1% of the mean energy or gap), though a shallow carrier's can move by 0.2. In that functional VASP repeated 49 formation energies to 0.02 eV on average (0.7% of their mean size), and 99 levels to under 0.01 eV (0.3% of the gap). In 59 cases from across this kind, a search with three times the starts found an HSE06 state that was over 0.1 eV lower (4% of a typical gap) at 10 of 195 charges, by up to 0.85 eV, though at none in a Mo or W dichalcogenide.", "definitions": "A defect counts as named while its guests stay near their sites and no other atom leaves its own by most of a bond. Other defects of the same atoms, such as swaps, weren't searched in full. Charge transition levels are thermodynamic, between the lowest shapes and spins found at each charge, and include the weakly screened energy of charging a sheet in vacuum. Of the band gaps, only the screened hybrid's and G₀W₀'s have that energy too, so a level just beyond another method's edge (a negative depth) can be inside a free sheet's gap. The screened hybrid's depths can be a few tenths of an eV too large, as its gap is mostly wider than G₀W₀'s and lacks spin–orbit coupling. A substrate or a dielectric would narrow the gap, and make donors and acceptors shallower. A carrier spreads over the cell if its mean weight on the outer half of the atoms is over 60% of that on all. A charge that is only such a carrier isn't counted, and a method that doesn't hold a charge has no value for its levels. A defect that is positive at mid-gap acts as a donor, and one that is negative as an acceptor, while a neutral one may still be a deep trap. There two charges are given where a level lies within 0.1 eV, and a neutral defect's spread carrier counts as given up. The screening length is 2π times the in-plane polarisability. One-electron levels are Kohn–Sham eigenvalues above that method's valence band, aligned by the far atoms with no charge correction. They're among the ten bands on either side of the last filled one, less those that spread over the cell. Without spin or spin–orbit coupling each holds two electrons. HSE06's solid reservoirs have r²SCAN+rVV10's cells, which are scaled to its own minimum unless they hold layers, chains or molecules. In a limit that is rich in one of the host's elements, the monolayer sets the other's, and no further compound is considered. A method in which the monolayer is unstable against its elements has no such limits. Heights count from the bent sheet, and nearest atoms are in Å from the defect's middle, with z along the normal. Moments are Hirshfeld's. A small v is a vacancy.", "notes": ["In r²SCAN+rVV10 the level to the charge +2 lies well inside the valence band, and isn't listed.", "In r²SCAN+rVV10 the level to the charge +1 lies well inside the valence band, and isn't listed.", "At the charge -1, r²SCAN+rVV10 didn't hold a further electron at the defect.", "At the charge -2, r²SCAN+rVV10 didn't hold a further electron at the defect."], "host_values": {"lattice_constants_Å": {"HSE06": [3.213], "r²SCAN+rVV10": [3.236], "rev-vdW-DF2": [3.233]}, "bonds_in_HSE06_Å": {"Mo–S": [2.4]}, "band_gap_eV": {"HSE06": 1.75, "screened hybrid": 2.24, "r²SCAN+rVV10": 1.29, "rev-vdW-DF2": 1.31, "r²SCAN+rVV10 with spin–orbit coupling": 1.29}, "valence_band_from_the_vacuum_eV": {"HSE06": -6.28, "screened hybrid": -6.51, "r²SCAN+rVV10": -6.02, "rev-vdW-DF2": -6.06, "r²SCAN+rVV10 with spin–orbit coupling": -6.01}, "static_screening_length_in_r²SCAN+rVV10_Å": 43.9, "formation_energy_eV_per_formula_unit": {"HSE06": -2.88, "r²SCAN+rVV10": -2.74, "rev-vdW-DF2": -2.64}}, "formation_energy_when_neutral_eV": {"from O₂ gas": {"HSE06": -0.38, "r²SCAN+rVV10": -0.61, "rev-vdW-DF2": -0.61}}, "energy_released_as_the_free_neutral_atom_joins_the_sheet_eV": {"HSE06": 3.1, "r²SCAN+rVV10": 3.44, "rev-vdW-DF2": 3.69}, "charge_with_the_Fermi_level_at_mid_gap": {"HSE06": "0", "screened hybrid": "0", "r²SCAN+rVV10": "0", "rev-vdW-DF2": "0"}, "charges_stable_within_the_gap": {"HSE06": [0], "screened hybrid": [0]}, "charge_transition_levels": [], "agreement_of_the_methods": "HSE06, r²SCAN+rVV10 and rev-vdW-DF2 agree on the sign of the formation energy from the elements, and span 0.23 eV, or 38% of the largest. HSE06, screened hybrid, r²SCAN+rVV10 and rev-vdW-DF2 agree on its charge at mid-gap.", "states": [{"charge": 0, "method": "HSE06", "net_spin_μB": 0, "structure": "One O lies 1.37 Å beyond the sheet's outer plane of atoms, in line with a site of S along the normal, with 1 S at 1.46 Å.", "Bader_charges_e": ["O -1.25"], "one_electron_levels_in_the_gap_eV": {"HSE06": [], "r²SCAN+rVV10 with spin–orbit coupling": []}, "nearest_atoms": ["O 0.00 0.00 2.87", "S 0.00 0.00 1.41", "Mo 0.00 -1.89 -0.03", "Mo 1.64 0.95 -0.03", "Mo -1.64 0.95 -0.03", "S 1.61 2.78 1.52", "S 3.21 0.00 1.52", "S 1.60 -2.78 1.52", "S -1.60 -2.78 1.52", "S -3.21 0.00 1.52", "S -1.61 2.78 1.52"]}], "lowest_neutral_shapes_of_the_search": [{"method": "r²SCAN+rVV10, roughly, in the small cell", "above_the_lowest_eV": 0.0, "net_spin_μB": 0, "structure": "One O lies 1.38 Å beyond the sheet's outer plane of atoms, in line with a site of S along the normal, with 1 S at 1.47 Å."}, {"method": "r²SCAN+rVV10, roughly, in the small cell", "above_the_lowest_eV": 1.1, "net_spin_μB": 0, "structure": "One O lies 0.40 Å beyond the sheet's outer plane of atoms, with 1 S at 1.57 Å and 1 Mo at 2.11 Å. Of the host's atoms, these have drawn apart: Mo–S from 2.42 to 3.08 Å."}, {"method": "r²SCAN+rVV10, roughly, in the small cell", "above_the_lowest_eV": 1.66, "net_spin_μB": 0, "structure": "One O lies 1.41 Å from the sheet's middle plane, with 1 S at 1.66 Å and 2 Mo at 2.12 Å. Of the host's atoms, these have drawn apart: Mo–S from 2.42 to 3.14 Å and Mo–S from 2.42 to 3.15 Å."}], "run_times": ["r²SCAN+rVV10 single point in our DFT code (48 atoms): 21 s on 4 vCPUs (Intel Xeon).", "r²SCAN+rVV10 rough relaxations of the search, up to eight in turn, in our DFT code, 16 runs (49 atoms): 61 to 1,680 s each on 4 vCPUs (AMD EPYC, Intel Xeon).", "relaxations with a learned potential, and not DFT (49 atoms): 11 s on one shared H100.", "relaxations with the learned potential PET-MAD, and not DFT (49 atoms): 70 s on 16 vCPUs (Intel Xeon).", "r²SCAN+rVV10 single point in our DFT code, 3 runs (108 to 109 atoms): 31 to 62 s each on 16 vCPUs (AMD EPYC, Intel Xeon).", "r²SCAN+rVV10 relaxation in our DFT code, 13 runs (109 atoms): 58 to 540 s each on 16 vCPUs (AMD EPYC, Intel Xeon, Intel Xeon 6975P-C, Intel Xeon Platinum 8488C).", "HSE06 single point in our DFT code (108 atoms): 224 s on 16 vCPUs (Intel Xeon).", "HSE06 relaxation in our DFT code (109 atoms): 185 s on 16 vCPUs (Intel Xeon).", "HSE06 search for a lower electronic state in our DFT code (109 atoms): 3,232 s on 16 vCPUs (AMD EPYC 9755).", "r²SCAN+rVV10 search for a lower electronic state in our DFT code (109 atoms): 546 s on 16 vCPUs (Intel Xeon).", "screened hybrid single point in our DFT code (108 atoms): 23 s on one H100.", "screened hybrid single point with a search for a lower electronic state in our DFT code (109 atoms): 56 s on one H100.", "rev-vdW-DF2 single point in our DFT code (108 atoms): 35 s on 16 vCPUs (AMD EPYC).", "rev-vdW-DF2 relaxation with a search for a lower electronic state in our DFT code (109 atoms): 206 s on 16 vCPUs (Intel Xeon).", "r²SCAN+rVV10 spin–orbit single point in our DFT code (108 atoms): 21 s on one H100.", "r²SCAN+rVV10 spin–orbit single point with a search for a lower electronic state in our DFT code (109 atoms): 17 s on one H100."]}